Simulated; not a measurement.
{"formula": "KCaNpBr6", "space_group": "P-31c", "property": "relaxed structure and formation energy", "method": {"name": "r²SCAN+rVV10", "program": "dft", "known_error": "On compounds of Pa to Cm in our tests, with or without rVV10, it missed over 50 measured formation enthalpies by 0.07 to 0.08 eV per atom and 147 volumes by 2.2% on average."}, "notes": ["A learned potential took the relaxation's first steps, and DFT finished it. No distortion of lower symmetry was looked for, except any that an order of spins or orbitals brings, so the crystal may be unstable against one.", "The values with spin–orbit coupling rest on a further run, with no atom moved and the spins started along c. All the others leave it out. With Pa to Cm we haven't tested the coupling's effect on the formation energy against measurement, and it can differ much between functionals and between programs.", "The hull is built from a list of measured and predicted phases of these elements, in the same method. Most of those were relaxed by a learned potential and then loosely by DFT, which in a few left the potential's cell as it was.", "In our tests the cohesive energies of Th to Cm missed by up to 1 eV per atom.", "The formation energy is relative to bcc K, fcc Ca, α-Np and solid Br₂.", "Our list of phases has no other structure of this formula, so none was compared.", "A partly filled 5f shell has several states in r²SCAN, and a calculation can end in one that is up to 0.1 eV per atom above the lowest, with another gap and another ranking of the magnetic orders.", "The moments on neptunium are the spins alone, without the orbital moment, which opposes the spin and is usually as large or larger. The real moments on neptunium, and their order, may be quite different, or they may vanish.", "Neptunium has no stable isotope, so this crystal is radioactive.", "Its gap is called direct or indirect in the zone of the magnetic cell, which is twice as large as the crystal's primitive cell and folds its bands. r²SCAN puts the filled 5f levels of neptunium too high and the empty ones too low, so the real gap may be much wider than r²SCAN's, as it was by 1.5 to 2 eV in our tests of three dioxides.", "r²SCAN+rVV10 can choose the wrong magnetic order, or give one to a crystal that really has none."], "caution": "Some of these results are doubtful; see the notes after them.", "values": {"formation_energy_eV_per_atom": -2.048, "energy_above_hull_meV_per_atom": 45, "cohesive_energy_eV_per_atom": 3.93, "band_gap_eV": 1.95, "gap_is_direct": true, "least_direct_gap_eV": 1.95, "density_g_per_cm3": 4.03, "volume_Å3_per_atom": 36.45, "magnetic_order": "antiferromagnetic", "kind_of_order_is_decided_in_this_method": true, "net_moment_μB_per_formula_unit": 0.0, "formation_energy_with_spin_orbit_eV_per_atom": -2.016, "band_gap_with_spin_orbit_eV": 1.87, "dimensions_of_bonding": 3, "is_polar": false, "nearest_neighbours_Å": {"Ca–Br": 2.88, "Np–Br": 2.9, "K–Br": 3.24}, "neighbours": {"K": "6 Br at 3.24 Å [KBr₆ octahedron, angles 86 to 94°]", "Ca": "6 Br at 2.88 Å [CaBr₆ octahedron, angles 84 to 95°]", "Np": "6 Br at 2.90 Å [NpBr₆ octahedron, angles 83 to 95°]", "Br": "1 Ca at 2.88 Å, 1 Np at 2.90 Å and 1 K at 3.24 Å"}, "lowest_mixture_of_other_formulas": [{"formula": "KCaBr3", "space_group": "Cmcm", "share_of_atoms": 0.556, "formation_energy_eV_per_atom": -2.205, "structure_is_from": "the Materials Project"}, {"formula": "NpBr3", "space_group": "P6_3/m", "share_of_atoms": 0.444, "formation_energy_eV_per_atom": -1.952, "structure_is_from": "the Materials Project"}], "energy_above_that_mixture_meV_per_atom": 45}, "structure": {"cell": {"a": 7.481, "c": 13.536}, "sites": [["K", "2b", 0, 0, 0], ["Ca", "2c", "1/3", "2/3", 0.25], ["Np", "2d", "2/3", "1/3", 0.25], ["Br", "12i", -0.0017, 0.3643, 0.6292]], "relaxed_in": "r²SCAN+rVV10", "before_relaxation": {"source": "a calculated one from the Alexandria database", "space_group": "P-31c", "cell": {"a": 7.557, "c": 14.369}, "sites": [["K", "2b", 0, 0, 0], ["Ca", "2c", "1/3", "2/3", 0.25], ["Np", "2d", "2/3", "1/3", 0.25], ["Br", "12i", 0.0015, 0.3673, 0.6359]]}}, "notes_on_the_results": {"notes": ["Through its 6 Br, Ca shares edges with 3 Np. Through its 6 Br, Np shares edges with 3 Ca. That count leaves out K.", "In its magnetic order, a distortion strains the crystal by up to 0.6% and shifts atoms by up to 0.03 Å, which is averaged out in the structure that is given."]}, "run_times": {"relaxation_and_ground_state": ["The learned potential PET-OMat, first guess at the structure, which DFT may not use (18 atoms): 9 s on 4 vCPUs (AMD EPYC).", "r²SCAN+rVV10 single point, 4 runs (18 atoms, spin-polarised): from 27 s (12 k-points, light settings) to 2.1 min (18 k-points) on 4 vCPUs, summing to 5.1 min.", "r²SCAN+rVV10 single point, 5 runs (spin-polarised, light settings): from 26 s (18 atoms, 32 k-points) to 2.9 min (36 atoms, 16 k-points) on 16 vCPUs, summing to 5.7 min.", "r²SCAN+rVV10 relaxation, 2 runs (18 atoms, spin-polarised): 74 s (75 k-points, 2 steps) and 3.0 min (18 k-points, 10 steps) on 16 vCPUs (Intel Xeon).", "r²SCAN+rVV10 relaxation, 2 runs (36 atoms, spin-polarised): 7.7 min (45 k-points, 2 steps) and 26 min (12 k-points, 10 steps) on 32 vCPUs (AMD EPYC).", "r²SCAN+rVV10 relaxation, with its SCF unconverged, 2 runs (36 atoms, spin-polarised): 6.9 min (12 k-points) and 11 min (45 k-points) on 16 vCPUs (Intel Xeon).", "r²SCAN+rVV10 single point with band energies, 3 runs (36 atoms, spin-polarised): from 8.6 min (6 k-points, bands at 14 k-points) to 16 min (45 k-points, bands at 20 k-points) on 16 vCPUs (Intel Xeon), summing to 40 min.", "r²SCAN+rVV10+SOC single point with band energies (36 atoms, 6 k-points, bands at 14 k-points): 51 min on 16 vCPUs (Intel Xeon).", "Together these used 50 vCPU-hours."]}}